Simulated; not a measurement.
{"formula": "Y2Cu2Ge3", "space_group": "Cmcm", "property": "orbital make-up of the electronic states", "method": {"name": "r²SCAN, with Löwdin's projections of the states", "program": "our DFT code", "known_error": "In our tests on 61 crystals, our DFT code and VASP agreed within 0.05 eV on a centre and 1 point on a share nine times in ten, but another choice of orbitals often changes a share by 10 to 60% of itself, and typically moves a centre by 0.1 eV, or by 0.3 for an early metal's d and 0.7 for a metal's p."}, "notes": ["Our DFT code projects the states on free atoms' orbitals, made orthogonal by Löwdin's method, and our own script averages over energy, so counts and shares are approximate.", "A shell's centre is the mean energy of the middle 80% of its filled states, over all its element's atoms, and its marks are the means around their 10% and 90% points. Its count includes its share of the bonds, so a formally empty shell has one too.", "Energies are from the Fermi level, and states are counted down to −12 eV, or −17 for Y 4d, Ge 4s and Ge 4p. A shell may have gaps between its marks, so its centre is a mean and needn't be a level. Weight in a distant band can pull a mark far out, and the centre too.", "Densities of states are of both spins, and are converged to about 5%, except beside narrow peaks and in dips. Those at the Fermi level are averaged over about 0.1 eV, so beside a steep edge they take in its tail.", "The rest of the states lies in shells that aren't named, such as most elements' outer s, or in no orbital, as between the atoms. Most metals' empty p shells aren't projected on, so their neighbours' counts and shares take in part of that weight.", "The d shell of Y is wide enough to take in part of the neighbours' states, so its weight in the filled states and at the Fermi level can be too high."], "values": {"filled_shells": {"Y 4d": {"electrons_per_atom": 2.2, "centre_eV": -2.99, "lower_mark_eV": -8.4, "upper_mark_eV": -0.7}, "Cu 3d": {"electrons_per_atom": 9.7, "centre_eV": -3.68, "lower_mark_eV": -4.6, "upper_mark_eV": -2.6}, "Ge 4s": {"electrons_per_atom": 1.3, "centre_eV": -9.46, "lower_mark_eV": -11.6, "upper_mark_eV": -4.6}, "Ge 4p": {"electrons_per_atom": 3.1, "centre_eV": -3.57, "lower_mark_eV": -6.9, "upper_mark_eV": -1.3}}, "states_at_the_fermi_level_per_eV_per_atom": 0.22, "mean_states_per_eV_per_atom_in_ranges_from_the_fermi_level": {"−1.5 to 0 eV": 0.3, "−0.3 to 0 eV": 0.14, "0 to 0.3 eV": 0.23, "0 to 1.5 eV": 0.38}, "shares_at_the_fermi_level_percent": {"Y 4d": 49, "Ge 4p": 32, "Cu 3d": 9, "Ge 4s": 3, "the rest": 8}, "states_at_the_fermi_level_per_eV_per_atom_of_its_element": {"Y 4d": 0.37, "Cu 3d": 0.065, "Ge 4s": 0.016, "Ge 4p": 0.16}}, "structure": {"cell": {"a": 4.23, "b": 17.967, "c": 6.691}, "sites": [["Y", "4c", 0, 0.0516, 0.25], ["Y", "4c", 0, 0.8423, 0.25], ["Cu", "8f", 0, 0.3076, 0.5615], ["Ge", "4c", 0, 0.2223, 0.25], ["Ge", "8f", 0, 0.4351, 0.0618]], "relaxed_in": "r²SCAN", "starting_structure": "a calculated one from the Alexandria database"}, "ground_state": {"method": "r²SCAN", "program": "our DFT code", "energy_above_hull_meV_per_atom": 12, "magnetic_order": "none"}, "notes_on_the_results": {"notes": ["Within 1.5 eV of the Fermi level the density of states, per eV and atom and averaged over about 0.1 eV, is highest (0.53) at +1.35 eV. Within 1.5 eV of the Fermi level it is lowest (0.11) at −0.25 eV."]}, "run_times": {"this_property": ["Our DFT code, r²SCAN single point with density of states (14 atoms, 486 k-points, 2,560-point k-mesh for the density of states): 73 s on 16 vCPUs (AMD EPYC)."]}}